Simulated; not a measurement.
{"formula": "YPt2Zn2", "space_group": "P2_1/m", "property": "electric field gradients and quadrupole couplings", "method": {"name": "r²SCAN", "program": "dft", "known_error": "These runs use's own PAW data, which differ from the ground state's."}, "notes": ["The gradients are for atoms at rest. Vzz is the tensor's principal value of largest size. A coupling is the size of eQVzz/h, for the isotope's tabulated quadrupole moment Q (Stone, IAEA, INDC(NDS)-0833, 2021). A site's number counts its element's sites in the structure's order.", "Spin–orbit coupling is left out, which can move the gradients at and beside Pt. In our tests it moved some heavy elements' by next to nothing, and Bi's in Bi₂Se₃ by over half."], "caution": "Some of these results are doubtful; see the notes after them.", "values": {"sites": {"Y": {"Vzz_1e21_V_per_m2": -6.54, "asymmetry": 0.67}, "Pt1": {"Vzz_1e21_V_per_m2": 27.2, "asymmetry": 0.26, "Vzz_axis": "at 56° to its shortest bond (to Zn)"}, "Pt2": {"Vzz_1e21_V_per_m2": 25.0, "asymmetry": 0.53, "Vzz_axis": "at 70° to its shortest bond (to Zn)"}, "Zn1": {"Vzz_1e21_V_per_m2": 7.99, "asymmetry": 0.46, "isotope": "67Zn", "quadrupole_coupling_size_MHz": 23.6, "highest_NQR_line_MHz": 6.81}, "Zn2": {"Vzz_1e21_V_per_m2": 9.02, "asymmetry": 0.68, "isotope": "67Zn", "quadrupole_coupling_size_MHz": 26.6, "highest_NQR_line_MHz": 7.42}}}, "structure": {"cell": {"a": 5.036, "b": 4.467, "c": 8.36, "beta": 101.72}, "sites": [["Y", "2e", 0.1135, 0.25, 0.2919], ["Pt", "2e", 0.1202, 0.25, 0.93], ["Pt", "2e", 0.6675, 0.25, 0.4805], ["Zn", "2e", 0.2999, 0.25, 0.6676], ["Zn", "2e", 0.6313, 0.25, 0.9761]], "relaxed_in": "r²SCAN", "starting_structure": "a calculated one from the Alexandria database"}, "ground_state": {"method": "r²SCAN", "program": "dft", "energy_above_hull_meV_per_atom": 60, "magnetic_order": "none"}, "notes_on_the_results": {"notes": ["By Löwdin's projections in the DFT code, Pt1's d orbitals hold 9.27 electrons, and dxy + dx²−y² − (dxz + dyz)/2 − dz² is −0.03, with z along the axis of Vzz; Pt2's d orbitals hold 9.22 electrons, and dxy + dx²−y² − (dxz + dyz)/2 − dz² is −0.06, with z along the axis of Vzz. These counts move charge from anions to cations, so they compare only between sites with like neighbours, and to about 0.03 electron. A positive imbalance makes Vzz more positive, but uneven p orbitals, which aren't counted, often outweigh it.", "The gradient at Pt1 and Pt2 is what is left of large parts that cancel.", "At Y, Zn1 and Zn2, a coarser mesh of k-points may change the gradient by up to a quarter, or by 0.04 × 10²¹ V/m² where it is small.", "We haven't compared a gradient at Pt1 and Pt2 with measurement, so the known error doesn't cover it.", "The remaining notes are on the crystal's structure and ground state.", "The crystal's relaxation moved far from the starting structure.", "Another structure of this formula, one from OQMD in space group I4/mmm, lies 41 meV per atom below the crystal."]}, "run_times": {"this_property": ["r²SCAN single point with electric field gradients (10 atoms, 2,112 k-points): 79 s on 16 vCPUs (Intel Xeon).", "r²SCAN single point with electric field gradients on a coarser k-mesh as a check (10 atoms, 1,056 k-points): 2.1 min on 4 vCPUs (Intel Xeon).", "r²SCAN single point (10 atoms, 480 k-points): 11 s on 16 vCPUs (AMD EPYC).", "Together these used 33 vCPU-minutes."]}}